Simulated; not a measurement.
{"formula": "Y5MgAg6", "space_group": "Immm", "property": "relaxed structure and formation energy", "method": {"name": "r²SCAN", "program": "dft", "known_error": "On alloys and other crystals with few anions or none in our tests, it missed measured formation enthalpies by 0.05 eV per atom and volumes by 1.5% on average. Its competing phases and elements may have used any of our builds. Put on one zero, their energies agreed within 0.13 meV per atom in nine of ten, but about one magnetic run in fifty ended in another state."}, "notes": ["A learned potential took the relaxation's first steps, and DFT finished it. No distortion of lower symmetry was looked for, except any that an order of spins or orbitals brings, so the crystal may be unstable against one.", "The hull is built from a list of measured and predicted phases of these elements, in the same method. Most of those were relaxed by a learned potential and then loosely by DFT, which in a few left the potential's cell as it was.", "In our tests the cohesive energies of 22 transition metals missed by 0.4 eV per atom on average, and a compound carries its elements' errors in proportion.", "The states at the Fermi level are averaged over about 0.1 eV.", "A label such as Y1 counts that element's sites, in the structure's order.", "The formation energy is relative to hcp Y (ferromagnetic in r²SCAN, unlike the real metal; the moments lower that metal by about 40 meV per Y atom), hcp Mg and fcc Ag.", "Our list of phases has no other structure of this formula, so none was compared."], "structure": {"cell": {"a": 5.067, "b": 7.161, "c": 15.212}, "sites": [["Y", "2a", 0, 0, 0], ["Y", "4i", 0, 0, 0.3351], ["Y", "4j", 0.5, 0, 0.1693], ["Mg", "2d", 0.5, 0, 0.5], ["Ag", "4h", 0, 0.2489, 0.5], ["Ag", "8l", 0, 0.256, 0.1617]], "relaxed_in": "r²SCAN", "before_relaxation": {"source": "a calculated one from the Alexandria database", "space_group": "Immm", "cell": {"a": 5.072, "b": 7.248, "c": 15.281}, "sites": [["Y", "2a", 0, 0, 0], ["Y", "4i", 0, 0, 0.3348], ["Y", "4j", 0.5, 0, 0.168], ["Mg", "2d", 0.5, 0, 0.5], ["Ag", "4h", 0, 0.2471, 0.5], ["Ag", "8l", 0, 0.2532, 0.1639]]}}, "values": {"formation_energy_eV_per_atom": -0.29, "energy_above_hull_meV_per_atom": 23, "cohesive_energy_eV_per_atom": 3.58, "band_gap_eV": 0.0, "states_at_fermi_level_per_eV_per_atom": 0.65, "unenhanced_sommerfeld_coefficient_mJ_per_K2_per_mol_of_atoms": 1.54, "density_g_per_cm3": 6.72, "volume_Å3_per_atom": 23.0, "magnetic_order": "none", "dimensions_of_bonding": 3, "is_polar": false, "nearest_neighbours_Å": {"Mg–Ag": 3.02, "Y–Ag": 3.07}, "neighbours": {"Y1": "8 Ag (4 at 3.07 and 4 at 3.11 Å), 2 Mg at 3.58 Å and 4 Y at 3.61 Å", "Y2": "8 Ag (6 at 3.08 and 2 at 3.21 Å), 2 Mg at 3.56 Å and 4 Y at 3.58 Å", "Y3": "8 Ag (2 at 3.11, 4 at 3.13 and 2 at 3.14 Å) and 6 Y (4 at 3.58 and 2 at 3.61 Å)", "Mg": "8 Ag (4 at 3.02 and 4 at 3.10 Å) and 6 Y (4 at 3.56 and 2 at 3.58 Å)", "Ag1": "6 Y (2 at 3.08, 2 at 3.11 and 2 at 3.14 Å), 2 Mg at 3.10 Å and 6 Ag (4 at 3.53, 1 at 3.56 and 1 at 3.60 Å)", "Ag2": "1 Mg at 3.02 Å, 7 Y at 3.07 to 3.21 Å and 6 Ag at 3.50 to 3.69 Å"}, "lowest_mixture_of_other_formulas": [{"formula": "YAg", "space_group": "Pm-3m", "share_of_atoms": 0.667, "formation_energy_eV_per_atom": -0.323, "structure_is_from": "the Materials Project"}, {"formula": "YMgAg2", "space_group": "Fm-3m", "share_of_atoms": 0.333, "formation_energy_eV_per_atom": -0.294, "structure_is_from": "the Materials Project"}], "energy_above_that_mixture_meV_per_atom": 23}, "notes_on_the_results": {"notes": ["No lower state came from starting with parallel or opposed spins."]}, "run_times": {"relaxation_and_ground_state": ["The learned potential PET-MAD, first guess at the structure, which DFT may not use (12 atoms): 13 s on 4 vCPUs (AMD EPYC).", "r²SCAN single point, 10 runs (12 atoms): from 14 s (135 k-points, light settings) to 45 s (135 k-points, spin-polarised, light settings) on 4 vCPUs (AMD EPYC), summing to 4.1 min.", "r²SCAN single point, 2 runs: 12 s (12 atoms, 320 k-points) and 25 s (24 atoms, 64 k-points, spin-polarised, light settings) on 16 vCPUs (AMD EPYC).", "r²SCAN relaxation (12 atoms, 144 k-points, 5 steps): 16 s on 16 vCPUs (AMD EPYC).", "r²SCAN single point with band energies (12 atoms, 160 k-points, bands at 162 k-points): 19 s on 16 vCPUs (AMD EPYC).", "Together these used 37 vCPU-minutes."]}}